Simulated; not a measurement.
{"formula": "Na4Y3BiO8", "space_group": "R-3m", "property": "band gap", "method": {"name": "HSE06, without phonons or spin–orbit coupling, but for the values that name the coupling", "program": "dft", "known_error": "In our tests on 56 compounds of Tl, Pb or Bi, HSE06 without spin–orbit coupling missed the measured gap by 0.5 eV on average, and was usually too wide."}, "notes": ["Whether the gap is direct is left open, since the calculated cell is nearly 4 copies of a smaller one, whose bands it folds together.", "The change that spin–orbit coupling makes to the gap is from HSE06 made self-consistent with it.", "In our tests on 16 gaps under 4 eV, HSE06 with the coupling was 0.2 eV narrower than measured on average, and it can be 1 eV narrower in an ionic crystal."], "values": {"band_gap_eV": 4.25, "gap_type": null, "least_direct_gap_eV": null, "band_gap_with_spin_orbit_eV": 3.77}, "structure": {"cell": {"a": 6.864, "c": 16.566}, "sites": [["Na", "3a", 0, 0, 0], ["Na", "9e", 0.5, 0, 0], ["Y", "9d", 0.5, 0, 0.5], ["Bi", "3b", 0, 0, 0.5], ["O", "6c", 0, 0, 0.2371], ["O", "18h", 0.1608, 0.8392, 0.0937]], "relaxed_in": "r²SCAN", "starting_structure": "a calculated one from the Alexandria database"}, "ground_state": {"method": "r²SCAN", "program": "dft", "energy_above_hull_meV_per_atom": 29, "band_gap_eV": 3.63, "band_gap_with_spin_orbit_eV": 3.15, "magnetic_order": "none"}, "run_times": {"this_property": ["HSE06 single point with band energies, 2 runs (16 atoms, bands at 4 k-points): 20 s (16 k-points) and 29 s (3×3×3 k-mesh) on 16 vCPUs (Intel Xeon).", "HSE06+SOC single point with band energies (16 atoms, 16 k-points, bands at 4 k-points): 2.8 min on 16 vCPUs (Intel Xeon).", "Together these used 58 vCPU-minutes."]}}